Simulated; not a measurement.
{"formula": "HfZrO4", "space_group": "P2_1", "property": "a dopant's or impurity's charge states, levels and formation energy", "of": {"defect": "interstitial C"}, "series": ["Guests between the atoms in HfZrO4 (P2_1)", "C between the atoms in different crystals"], "results": {"r²SCAN": {"method": {"name": "r²SCAN supercell at one k-point, searched from several starting structures in PBEsol, with more supplied afterwards, corrected for its size, and set against HSE06's band edges, with the energies of the states that are stable or nearly so from a larger supercell of 192 atoms", "program": "VASP 6.6.1 for the supercells and the alignment of the band edges, and our DFT code for the host's permittivities, gap in HSE06 and competing phases, with our own scripts for the search, the relaxations and the size correction", "known_error": "As it's run here, against 10 measured levels of interstitials (all in Si or Ge), this method was 0.08 eV off on average, or 7% of the gap (18% at worst), where guessing mid-gap is 27% off. Any that it didn't find in the gap (2) count as at its edge. That passed our mark. The tests of the method as it's run here weren't blind: the calculation, and our rules for which values count, were refined after results on those cases had been seen, though nothing was fitted to them. Formation energies were checked only for 8 interstitial 3d metals in Si, and were 0.43 eV (16%) from measured ones on average, and mostly too low.", "formation_energies": "They are VASP's, all lowered by 0.10 eV, which is our DFT code's difference from it on single points at a charge of +2, each with its own elements. That is because VASP's PAW files here are lighter. At a charge of +4 the shifted energy still lies about 0.18 eV above our DFT code's."}, "values": {"host_band_gap_in_HSE06_eV": 5.71, "stable_charges": [4, 2, 1, 0, -1, -2, -4], "further_charges_may_be_stable": true, "transition_levels": [{"charges": "+4/+2", "above_valence_band_eV": 2.52, "below_conduction_band_eV": 3.19}, {"charges": "+2/+1", "above_valence_band_eV": 3.17, "below_conduction_band_eV": 2.53}, {"charges": "+1/0", "above_valence_band_eV": 3.26, "below_conduction_band_eV": 2.45}, {"charges": "0/-1", "above_valence_band_eV": 3.39, "below_conduction_band_eV": 2.31}, {"charges": "-1/-2", "above_valence_band_eV": 3.84, "below_conduction_band_eV": 1.87}, {"charges": "-2/-4", "above_valence_band_eV": 3.96, "below_conduction_band_eV": 1.74}], "formation_energy_with_fermi_level_at_valence_band_top_eV": {"+4": -5.48, "+3": -2.69, "+2": -0.45, "+1": 2.73, "0": 5.99, "-1": 9.38, "-2": 13.22, "-3": 17.91, "-4": 21.15}, "formation_energy_with_fermi_level_in_mid_gap_eV": 5.26, "growth_for_these_energies": {"favours_the_defect": "most", "chemical_potentials_from_elements_at_0_K_eV": {"C": 0.0}, "in_equilibrium_with": ["elemental C"]}, "unpaired_electrons": {"+4": 0, "+2": 0, "+1": 1, "0": 0, "-1": 1, "-2": 0, "-4": 0}, "capture_of_a_carrier": {"charge_before": 4, "captures": "electron", "zero_phonon_line_eV": 2.92, "relaxation_energy_eV": 1.57, "mean_phonon_energy_meV": null, "huang_rhys_factor": null, "classical_barrier_to_nonradiative_capture_eV": 0.29, "emission_peak_if_radiative_eV": 1.34, "emission_width_at_300_K_eV": null}}, "bader_charges": {"method": "Bader's partition of r²SCAN's density in our DFT code, on VASP's structures and spins, in units of e. They are usually much smaller than formal charges.", "by_the_cell's_charge": {"+4": {"guest": 2.31, "nearest_neighbours": [{"element": "O", "count": 3, "mean_charge": -1.3, "in_the_perfect_crystal": -1.36}]}, "+2": {"guest": 1.14, "nearest_neighbours": [{"element": "O", "count": 2, "mean_charge": -1.31, "in_the_perfect_crystal": -1.35}]}, "+1": {"guest": 0.56, "nearest_neighbours": [{"element": "O", "count": 2, "mean_charge": -1.28, "in_the_perfect_crystal": -1.35}]}, "0": {"guest": 0.06, "nearest_neighbours": [{"element": "O", "count": 1, "mean_charge": -1.29, "in_the_perfect_crystal": -1.34}]}, "−1": {"guest": -0.42, "nearest_neighbours": [{"element": "O", "count": 1, "mean_charge": -1.27, "in_the_perfect_crystal": -1.34}]}, "−2": {"guest": -0.95, "nearest_neighbours": [{"element": "O", "count": 1, "mean_charge": -1.2, "in_the_perfect_crystal": -1.36}]}, "−4": {"guest": -1.91, "nearest_neighbours": [{"element": "Hf", "count": 2, "mean_charge": 2.56, "in_the_perfect_crystal": 2.74}, {"element": "Zr", "count": 2, "mean_charge": 2.52, "in_the_perfect_crystal": 2.69}]}}}, "second_code": {"method": "Our DFT code repeated the stable states in r²SCAN as single points on VASP's structures and spins, with its own PAW files and its own energies of the elements. It then searched each for a lower electronic state, with the spin free and the atoms held. The structures, the band edges, any change in a larger supercell and any hydrogen-like estimate are taken from the first calculation, so those aren't checked.", "levels_above_valence_band": {"(+4/+2)": {"VASP_eV": 2.52, "dft_eV": 2.61, "difference_as_percent_of_the_gap": 1.6}, "(+2/+1)": {"VASP_eV": 3.17, "dft_eV": 3.22, "difference_as_percent_of_the_gap": 0.9}, "(+1/0)": {"VASP_eV": 3.26, "dft_eV": 3.28, "difference_as_percent_of_the_gap": 0.4}, "(0/−1)": {"VASP_eV": 3.39, "dft_eV": 3.43, "difference_as_percent_of_the_gap": 0.6}, "(−1/−2)": {"VASP_eV": 3.84, "dft_eV": 3.84, "difference_as_percent_of_the_gap": 0.0}, "(−2/−4)": {"VASP_eV": 3.96, "dft_eV": 3.98, "difference_as_percent_of_the_gap": 0.2}}, "formation_energy_from_the_elements_in_mid_gap": {"VASP_eV": 5.36, "dft_eV": 5.26, "difference_as_percent": -1.8}, "search_by_charge": {"+4": "It found no state more than 0.05 eV lower.", "+2": "It found no state more than 0.05 eV lower.", "+1": "It found no state more than 0.05 eV lower.", "0": "It found no state more than 0.05 eV lower.", "−1": "It found no state more than 0.05 eV lower.", "−2": "It found no state more than 0.05 eV lower.", "−4": "It found no state more than 0.05 eV lower."}}, "g0w0": {"method": "Our DFT code ran G₀W₀ from r²SCAN, without spin–orbit coupling, on the host's own cell, with a k-mesh of 3×3×3, and on the defect's closed shells, with the supercell's 96 sites and one k-point. A closed shell's quasiparticle gives the level with the atoms held, and our own code corrects that for the cell's size, taking its charge as a point. VASP's energy of the relaxation that follows is added where an electron leaves, and subtracted where one arrives. A level that takes several electrons at once is the mean of its steps. These levels weren't converged in the cell's size or checked against measurements, and a d or f level can depend strongly on the functional from which G₀W₀ starts.", "host's_gap_eV": 6.01, "levels": {"(+4/+2)": {"r²SCAN's_level_as_percent_of_HSE06's_gap": 44, "G₀W₀'s_level_above_its_valence_band_eV": 2.55, "as_percent_of_its_gap": 42, "steps": [{"from_charge": 4, "to_charge": 3, "G₀W₀'s_level_with_the_atoms_held_eV": 4.79, "r²SCAN's_relaxation_energy_eV": 1.57, "change_in_a_larger_supercell_eV": -0.09}, {"from_charge": 2, "to_charge": 3, "G₀W₀'s_level_with_the_atoms_held_eV": -0.03, "r²SCAN's_relaxation_energy_eV": 2.08, "change_in_a_larger_supercell_eV": -0.08}]}, "(+2/+1)": {"r²SCAN's_level_as_percent_of_HSE06's_gap": 56, "G₀W₀'s_level_above_its_valence_band_eV": 3.43, "as_percent_of_its_gap": 57, "steps": [{"from_charge": 2, "to_charge": 1, "G₀W₀'s_level_with_the_atoms_held_eV": 4.87, "r²SCAN's_relaxation_energy_eV": 1.38, "change_in_a_larger_supercell_eV": -0.07}]}, "(+1/0)": {"r²SCAN's_level_as_percent_of_HSE06's_gap": 57, "G₀W₀'s_level_above_its_valence_band_eV": 3.34, "as_percent_of_its_gap": 56, "steps": [{"from_charge": 0, "to_charge": 1, "G₀W₀'s_level_with_the_atoms_held_eV": 1.81, "r²SCAN's_relaxation_energy_eV": 1.5, "change_in_a_larger_supercell_eV": 0.03}]}, "(0/−1)": {"r²SCAN's_level_as_percent_of_HSE06's_gap": 59, "G₀W₀'s_level_above_its_valence_band_eV": 3.62, "as_percent_of_its_gap": 60, "steps": [{"from_charge": 0, "to_charge": -1, "G₀W₀'s_level_with_the_atoms_held_eV": 4.84, "r²SCAN's_relaxation_energy_eV": 1.21, "change_in_a_larger_supercell_eV": -0.01}]}, "(−1/−2)": {"r²SCAN's_level_as_percent_of_HSE06's_gap": 67, "G₀W₀'s_level_above_its_valence_band_eV": 3.94, "as_percent_of_its_gap": 65, "steps": [{"from_charge": -2, "to_charge": -1, "G₀W₀'s_level_with_the_atoms_held_eV": 2.54, "r²SCAN's_relaxation_energy_eV": 1.46, "change_in_a_larger_supercell_eV": -0.05}]}}}}, "HSE06": {"method": {"name": "HSE06 supercell at one k-point, with the atoms relaxed from where r²SCAN left them after a search in PBEsol, and from the structures that were supplied afterwards, and corrected for its size, with r²SCAN's changes of energy in a larger supercell of 192 atoms", "program": "Our DFT code, after the semilocal runs in VASP 6.6.1, with our own scripts for the search, the relaxations and the size correction", "known_error": "As it's run here, against 9 measured levels of interstitials (all in Si or Ge), this method was 0.13 eV off on average, or 12% of the gap (28% at worst), where guessing mid-gap is 26% off. Any that it didn't find in the gap (2) count as at its edge. That missed our pass mark, since it lacked over a fifth of the levels. It gave no value for 1 more. The tests of the method as it's run here weren't blind: the calculation, and our rules for which values count, were refined after results on those cases had been seen, though nothing was fitted to them."}, "values": {"host_band_gap_eV": 5.74, "stable_charges": [4, 2, 1, 0, -1, -2, -4], "further_charges_may_be_stable": true, "transition_levels": [{"charges": "+4/+2", "above_valence_band_eV": 2.75, "below_conduction_band_eV": 2.99}, {"charges": "+2/+1", "above_valence_band_eV": 3.36, "below_conduction_band_eV": 2.38}, {"charges": "+1/0", "above_valence_band_eV": 3.43, "below_conduction_band_eV": 2.31}, {"charges": "0/-1", "above_valence_band_eV": 3.55, "below_conduction_band_eV": 2.19}, {"charges": "-1/-2", "above_valence_band_eV": 3.83, "below_conduction_band_eV": 1.9}, {"charges": "-2/-4", "above_valence_band_eV": 4.05, "below_conduction_band_eV": 1.68}]}}, "DD-RSH-CAM": {"method": {"name": "DD-RSH-CAM supercell at one k-point, with the atoms relaxed from where r²SCAN left them after a search in PBEsol, and from the structures that were supplied afterwards, and corrected for its size, with r²SCAN's changes of energy in a larger supercell of 192 atoms", "program": "Our DFT code, after the semilocal runs in VASP 6.6.1, with our own scripts for the search, the relaxations and the size correction", "known_error": "As it's run here, against 9 measured levels of interstitials (all in Si or Ge), this method was 0.23 eV off on average, or 20% of the gap (54% at worst), and mostly too high, where guessing mid-gap is 26% off. Any that it didn't find in the gap (2) count as at its edge. That missed our pass mark, since it lacked over a fifth of the levels. It gave no value for 1 more. The tests of the method as it's run here weren't blind: the calculation, and our rules for which values count, were refined after results on those cases had been seen, though nothing was fitted to them."}, "values": {"host_band_gap_eV": 6.72, "stable_charges": [4, 2, 1, 0, -1, -2, -4], "further_charges_may_be_stable": true, "transition_levels": [{"charges": "+4/+2", "above_valence_band_eV": 3.53, "below_conduction_band_eV": 3.19}, {"charges": "+2/+1", "above_valence_band_eV": 4.08, "below_conduction_band_eV": 2.64}, {"charges": "+1/0", "above_valence_band_eV": 4.14, "below_conduction_band_eV": 2.58}, {"charges": "0/-1", "above_valence_band_eV": 4.24, "below_conduction_band_eV": 2.48}, {"charges": "-1/-2", "above_valence_band_eV": 4.46, "below_conduction_band_eV": 2.26}, {"charges": "-2/-4", "above_valence_band_eV": 4.7, "below_conduction_band_eV": 2.02}]}}}, "agreement": "The functionals r²SCAN, HSE06 and DD-RSH-CAM agree that this defect can turn positive (a donor level) or negative (an acceptor level), and that it is stable at a charge of +4, +2, +1, 0, −1, −2 and −4. A level counts here however deep it is, and needn't dope the crystal. Further charges may be stable in each. Of the levels that can be compared, (+4/+2) differs most: r²SCAN, HSE06 and DD-RSH-CAM put it 44%, 48% and 53% of the way up their gaps, and differ by 9% of the gap. These results aren't independent: they share the structures that were supplied, the hybrids otherwise start from r²SCAN's structures and spins, or from each other's, and try no other charge, and r²SCAN takes HSE06's band edges.", "formation_energy_from_the_elements_in_mid_gap": {"about": "The guest comes from its element at 0 K, and any atom that it replaces returns to its own, so no compound limits their chemical potentials. The Fermi level is in the middle of HSE06's gap, and each method has its own lowest charge there. The elements have r²SCAN's structures and magnetic orders in each method, but for weak moments and moves worth under 0.05 eV, and any change that r²SCAN found in a larger supercell is added in each. Unless it's noted otherwise, the r²SCAN and rev-vdW-DF2 values are VASP's, shifted by our DFT code's difference from it on single points in r²SCAN. The HSE06 value comes from the same code and supercells as its levels, with no dispersion forces. The rev-vdW-DF2 value comes from single points in VASP on r²SCAN's structures and spins, at each charge within 0.5 eV of the lowest in r²SCAN. HSE06's and rev-vdW-DF2's formation energies haven't been checked against measurements.", "r²SCAN": {"program": "VASP, shifted towards our DFT code", "charge": 2, "energy_eV": 5.26}, "HSE06": {"program": "our DFT code", "charge": 2, "energy_eV": 5.11, "by_charge_with_fermi_level_at_valence_band_top_eV": {"+4": -6.12, "+2": -0.62, "+1": 2.74, "0": 6.16, "−1": 9.71, "−2": 13.54, "−4": 21.64}}, "rev-vdW-DF2": {"program": "VASP, shifted towards our DFT code", "charge": 2, "energy_eV": 5.21}, "agreement": {"on_the_sign": "they agree", "spread_eV": 0.15, "spread_as_percent_of_the_mean_size": 3}}, "explaining_quantities": {"about": "These are for the first supercell, and the charges that came out stable, except those whose energy is only an estimate. Each functional relaxes from the last one's structure, and stops once it's predicted to gain under 8 meV more (16 in r²SCAN, after its first step), so distances may be a few hundredths of an Å off its own minimum, or still the last one's. One k-point can split bonds that should be equal, by as much as 6% for a soft centre in a narrow gap, and so a splitting of that size doesn't show a real distortion. A guest's move off its site may be false too. Orbitals are Kohn–Sham ones at the supercell's one k-point, which misses the band edges, and count from that functional's own valence-band top with no correction for the cell's charge, so they aren't transition levels. The nearest atoms needn't all be bonded.", "host_band_edges_on_r²SCAN's_structure_with_the_mean_potentials_aligned": {"r²SCAN": {"valence_band_top_eV": 0.0, "conduction_band_bottom_eV": 4.57}, "HSE06": {"valence_band_top_eV": -0.73, "conduction_band_bottom_eV": 4.98}}, "host_static_permittivity_in_r²SCAN_principal_values": [20.5, 24.6, 25.8], "r²SCAN": {"moments_and_shares": "within VASP's atomic spheres", "by_charge": {"+4": {"nearest_atoms_Å": {"O": [1.28, 1.29, 1.29], "Hf": [2.49]}, "largest_move_of_a_host_atom_Å": 0.55, "the_cell's_moment_μB": 0, "highest_filled_orbital": {"eV": -0.15, "percent_on_the_guest": 0}, "lowest_empty_orbital": {"eV": 3.67, "percent_on_the_guest": 38}}, "+2": {"nearest_atoms_Å": {"O": [1.29, 1.36, 2.2], "Hf": [2.13]}, "largest_move_of_a_host_atom_Å": 0.66, "the_cell's_moment_μB": 0, "highest_filled_orbital": {"eV": 0.3, "percent_on_the_guest": 18}, "lowest_empty_orbital": {"eV": 3.61, "percent_on_the_guest": 36}}, "+1": {"no_atom_moved_in_this_functional": true, "nearest_atoms_Å": {"O": [1.35, 1.44], "Hf": [2.16, 2.25]}, "largest_move_of_a_host_atom_Å": 0.91, "the_cell's_moment_μB": 1, "moment_on_the_guest_μB": 0.32, "highest_filled_orbital": {"eV": 1.9, "percent_on_the_guest": 33}, "lowest_empty_orbital": {"eV": 3.58, "percent_on_the_guest": 26}}, "0": {"no_atom_moved_in_this_functional": true, "nearest_atoms_Å": {"O": [1.3, 2.28], "Zr": [2.22], "Hf": [2.33]}, "largest_move_of_a_host_atom_Å": 0.38, "the_cell's_moment_μB": 0, "highest_filled_orbital": {"eV": 1.63, "percent_on_the_guest": 31}, "lowest_empty_orbital": {"eV": 3.38, "percent_on_the_guest": 39}}, "-1": {"nearest_atoms_Å": {"O": [1.38], "Zr": [2.19, 2.34], "Hf": [2.27]}, "largest_move_of_a_host_atom_Å": 0.4, "the_cell's_moment_μB": 1, "moment_on_the_guest_μB": 0.37, "highest_filled_orbital": {"eV": 2.15, "percent_on_the_guest": 41}, "lowest_empty_orbital": {"eV": 3.87, "percent_on_the_guest": 26}}, "-2": {"nearest_atoms_Å": {"O": [1.47], "Hf": [2.14, 2.21], "Zr": [2.24]}, "largest_move_of_a_host_atom_Å": 0.94, "the_cell's_moment_μB": 0, "highest_filled_orbital": {"eV": 2.07, "percent_on_the_guest": 29}, "lowest_empty_orbital": {"eV": 4.59, "percent_on_the_guest": 0}}, "-4": {"nearest_atoms_Å": {"Hf": [2.1, 2.16], "Zr": [2.14, 2.19]}, "largest_move_of_a_host_atom_Å": 3.39, "the_cell's_moment_μB": 0, "highest_filled_orbital": {"eV": 1.55, "percent_on_the_guest": 35}, "lowest_empty_orbital": {"eV": 4.62, "percent_on_the_guest": 0}}}}, "HSE06": {"moments_and_shares": "Hirshfeld's and Voronoi's, in our DFT code", "by_charge": {"+4": {"nearest_atoms_Å": {"O": [1.27, 1.28, 1.28], "Hf": [2.5]}, "largest_move_of_a_host_atom_Å": 0.55, "the_cell's_moment_μB": 0, "highest_filled_orbital": {"eV": -0.16, "percent_on_the_guest": 0}, "lowest_empty_orbital": {"eV": 5.01, "percent_on_the_guest": 33}}, "+2": {"nearest_atoms_Å": {"O": [1.28, 1.33, 2.2], "Hf": [2.14]}, "largest_move_of_a_host_atom_Å": 0.65, "the_cell's_moment_μB": 0, "highest_filled_orbital": {"eV": 0.42, "percent_on_the_guest": 26}, "lowest_empty_orbital": {"eV": 4.9, "percent_on_the_guest": 36}}, "+1": {"nearest_atoms_Å": {"O": [1.35, 1.43], "Hf": [2.16, 2.24]}, "largest_move_of_a_host_atom_Å": 0.89, "the_cell's_moment_μB": 1, "moment_on_the_guest_μB": 0.41, "highest_filled_orbital": {"eV": 2.17, "percent_on_the_guest": 42}, "lowest_empty_orbital": {"eV": 4.62, "percent_on_the_guest": 36}}, "0": {"nearest_atoms_Å": {"O": [1.3, 2.29], "Zr": [2.19], "Hf": [2.33]}, "largest_move_of_a_host_atom_Å": 0.38, "the_cell's_moment_μB": 0, "highest_filled_orbital": {"eV": 1.85, "percent_on_the_guest": 42}, "lowest_empty_orbital": {"eV": 4.59, "percent_on_the_guest": 46}}, "-1": {"nearest_atoms_Å": {"O": [1.39], "Zr": [2.17, 2.34], "Hf": [2.27]}, "largest_move_of_a_host_atom_Å": 0.4, "the_cell's_moment_μB": 1, "moment_on_the_guest_μB": 0.51, "highest_filled_orbital": {"eV": 2.38, "percent_on_the_guest": 50}, "lowest_empty_orbital": {"eV": 4.9, "percent_on_the_guest": 38}}, "-2": {"nearest_atoms_Å": {"O": [1.47], "Hf": [2.14, 2.21], "Zr": [2.24]}, "largest_move_of_a_host_atom_Å": 0.93, "the_cell's_moment_μB": 0, "highest_filled_orbital": {"eV": 2.36, "percent_on_the_guest": 44}, "lowest_empty_orbital": {"eV": 5.78, "percent_on_the_guest": 1}}, "-4": {"nearest_atoms_Å": {"Hf": [2.1, 2.15], "Zr": [2.13, 2.17]}, "largest_move_of_a_host_atom_Å": 3.4, "the_cell's_moment_μB": 0, "highest_filled_orbital": {"eV": 1.77, "percent_on_the_guest": 51}, "lowest_empty_orbital": {"eV": 5.78, "percent_on_the_guest": 2}}}}, "DD-RSH-CAM": {"moments_and_shares": "Hirshfeld's and Voronoi's, in our DFT code", "by_charge": {"+4": {"nearest_atoms_Å": {"O": [1.25, 1.26, 1.27], "Hf": [2.49]}, "largest_move_of_a_host_atom_Å": 0.58, "the_cell's_moment_μB": 0, "highest_filled_orbital": {"eV": -0.15, "percent_on_the_guest": 0}, "lowest_empty_orbital": {"eV": 6.25, "percent_on_the_guest": 28}}, "+2": {"nearest_atoms_Å": {"O": [1.28, 1.31, 2.22], "Hf": [2.14]}, "largest_move_of_a_host_atom_Å": 0.65, "the_cell's_moment_μB": 0, "highest_filled_orbital": {"eV": 0.51, "percent_on_the_guest": 28}, "lowest_empty_orbital": {"eV": 5.96, "percent_on_the_guest": 34}}, "+1": {"nearest_atoms_Å": {"O": [1.34, 1.41], "Hf": [2.16, 2.25]}, "largest_move_of_a_host_atom_Å": 0.9, "the_cell's_moment_μB": 1, "moment_on_the_guest_μB": 0.42, "highest_filled_orbital": {"eV": 2.45, "percent_on_the_guest": 43}, "lowest_empty_orbital": {"eV": 5.68, "percent_on_the_guest": 35}}, "0": {"nearest_atoms_Å": {"O": [1.28, 2.28], "Zr": [2.19], "Hf": [2.32]}, "largest_move_of_a_host_atom_Å": 0.38, "the_cell's_moment_μB": 0, "highest_filled_orbital": {"eV": 2.23, "percent_on_the_guest": 43}, "lowest_empty_orbital": {"eV": 5.76, "percent_on_the_guest": 44}}, "-1": {"nearest_atoms_Å": {"O": [1.38], "Zr": [2.16, 2.38], "Hf": [2.27]}, "largest_move_of_a_host_atom_Å": 0.41, "the_cell's_moment_μB": 1, "moment_on_the_guest_μB": 0.52, "highest_filled_orbital": {"eV": 2.69, "percent_on_the_guest": 52}, "lowest_empty_orbital": {"eV": 6.02, "percent_on_the_guest": 36}}, "-2": {"nearest_atoms_Å": {"O": [1.44], "Hf": [2.14, 2.21], "Zr": [2.23]}, "largest_move_of_a_host_atom_Å": 0.92, "the_cell's_moment_μB": 0, "highest_filled_orbital": {"eV": 2.63, "percent_on_the_guest": 45}, "lowest_empty_orbital": {"eV": 6.76, "percent_on_the_guest": 1}}, "-4": {"nearest_atoms_Å": {"Hf": [2.11, 2.15], "Zr": [2.15, 2.17]}, "largest_move_of_a_host_atom_Å": 3.42, "the_cell's_moment_μB": 0, "highest_filled_orbital": {"eV": 2.06, "percent_on_the_guest": 53}, "lowest_empty_orbital": {"eV": 6.78, "percent_on_the_guest": 2}}}}}, "structure": {"host": {"relaxed_in": "r²SCAN", "relaxed_by": "our DFT code", "cell": {"a": 5.051, "b": 5.078, "c": 5.266, "beta": 90.03}, "sites": [["Hf", "2a", 0.2324, 0, 0.032], ["Zr", "2a", 0.234, 0.501, 0.4687], ["O", "2a", 0.0368, 0.2497, 0.7328], ["O", "2a", 0.0386, 0.7501, 0.7708], ["O", "2a", 0.428, 0.1385, 0.3663], ["O", "2a", 0.4337, 0.6431, 0.1328]], "starting_structure": "an ordered model of a disordered alloy, made by putting other elements into a structure from the Materials Project or the Crystallography Open Database and relaxing it with the learned potential PET-OMat"}, "defect_in_r²SCAN": {"supercell_vectors_Å": [[-0.005, 0.0, 10.532], [10.099, 0.0, 5.265], [-0.002, 10.155, 5.266]], "the_16_nearest_atoms_from_the_guest_by_charge_Å": {"+4": [["O", -0.35, -0.09, -1.23], ["O", 1.18, 0.38, 0.33], ["O", -0.86, -0.27, 0.93], ["Hf", 0.82, 2.01, -1.22], ["O", -0.91, 2.39, -0.17], ["Zr", 0.86, -1.03, 2.23], ["Hf", -2.29, -1.02, -0.8], ["O", 1.75, -2.06, 0.56], ["O", -0.99, -2.62, -0.2], ["O", 1.98, 0.48, -2.22], ["Zr", -2.0, 1.79, 1.63], ["O", -3.28, 0.41, 0.34], ["O", -0.23, 2.36, 2.45], ["O", 1.77, 2.91, 0.46], ["Hf", 3.21, -1.0, -0.78], ["O", 2.06, -2.12, -2.08]], "+2": [["O", 0.16, -0.93, 0.88], ["O", 0.62, -0.29, -1.17], ["Hf", -1.03, 1.82, 0.41], ["O", -1.95, 0.32, -0.95], ["Hf", 2.15, -1.25, 0.15], ["O", 0.73, 2.36, -0.46], ["O", -2.13, 0.3, 1.67], ["Zr", -1.04, -1.03, -2.59], ["O", -1.84, -2.26, -1.05], ["O", 0.04, 2.22, 2.18], ["O", 0.93, -2.99, -0.37], ["O", 2.72, 0.18, 1.68], ["Zr", -0.96, -1.06, 2.88], ["Zr", 1.82, 1.61, -2.19], ["O", 3.14, 0.22, -0.97], ["Hf", -3.24, -1.0, 0.15]], "+1": [["O", -0.17, -1.13, 0.72], ["O", 0.42, -0.32, -1.34], ["Hf", -1.16, 1.8, 0.31], ["Hf", 1.91, -1.19, 0.09], ["O", -2.14, 0.37, -1.03], ["O", 0.55, 2.43, -0.58], ["O", -2.29, 0.31, 1.59], ["O", 2.6, 0.21, 1.63], ["Zr", -1.2, -0.99, -2.65], ["O", -0.12, 2.25, 2.09], ["O", 2.97, 0.26, -1.03], ["Zr", -1.13, -1.06, 2.77], ["O", 0.8, -3.06, -0.44], ["O", -2.03, -2.22, -1.14], ["Zr", 1.64, 1.62, -2.26], ["Hf", -3.39, -0.96, 0.07]], "0": [["O", -0.53, 1.12, 0.39], ["Zr", -2.13, -0.01, -0.61], ["O", -0.37, -1.58, 1.6], ["Hf", 0.78, 0.13, 2.19], ["Zr", 0.61, -2.29, -0.19], ["O", -1.26, -2.03, -1.05], ["O", 1.56, 1.44, -1.56], ["O", 1.63, -1.11, -1.78], ["O", 2.2, -1.15, 1.01], ["O", -1.07, 0.83, -2.32], ["O", 1.98, 1.48, 1.08], ["Zr", 0.72, 2.87, -0.19], ["Zr", 2.93, 0.16, -0.48], ["Hf", 0.64, 0.15, -3.16], ["O", -0.98, 0.88, 2.95], ["O", -3.06, -1.15, 0.89]], "-1": [["O", 0.56, 1.17, -0.45], ["Zr", 2.13, 0.0, 0.5], ["Hf", -0.62, 0.09, -2.19], ["Zr", -0.49, -2.28, 0.08], ["O", 0.39, -1.8, -1.79], ["O", -1.59, -1.12, 1.73], ["O", -1.5, 1.49, 1.52], ["O", 1.36, -2.04, 0.94], ["O", -2.13, -1.16, -1.1], ["O", -1.9, 1.48, -1.15], ["O", 1.18, 0.86, 2.28], ["Zr", -2.8, 0.16, 0.41], ["Zr", -0.61, 2.87, 0.12], ["Hf", -0.55, 0.16, 3.05], ["O", 1.11, 0.82, -3.02], ["O", 3.11, -1.15, -0.99]], "-2": [["O", -0.52, -1.29, -0.48], ["Hf", -1.26, 1.55, -0.75], ["Hf", 1.49, -1.23, -1.06], ["Zr", 1.19, 1.0, 1.61], ["Zr", -1.25, -1.23, 1.51], ["O", -0.22, 2.34, 0.91], ["O", 0.49, -0.74, 2.52], ["O", -2.64, 0.12, 0.44], ["O", 2.67, 0.04, 0.5], ["O", 0.39, 2.23, -1.73], ["O", 0.54, -0.51, -2.84], ["O", -2.16, 0.16, -2.13], ["O", -0.32, -3.22, 1.14], ["O", 2.44, -2.47, 0.34], ["O", 2.87, 0.09, -2.12], ["O", 2.47, 2.58, 0.22]], "-4": [["Hf", -1.09, 1.05, -1.45], ["Zr", -0.84, -1.3, 1.48], ["Hf", 1.35, -1.26, -1.11], ["Zr", 1.43, 1.15, 1.18], ["O", 2.51, -0.62, 0.55], ["O", 0.1, -2.66, 0.05], ["O", 0.52, -0.05, 2.68], ["O", 0.45, 2.7, 0.34], ["O", 0.41, -0.06, -2.74], ["O", -1.84, -0.92, -2.08], ["O", -2.79, -0.98, 0.81], ["O", -2.02, 2.6, -0.32], ["O", -3.1, 0.7, -0.96], ["O", 2.58, 2.01, -0.6], ["O", -1.91, 1.85, 2.1], ["O", 0.43, 2.47, -2.41]]}}}, "notes": {"on all the methods": ["Charges from +4 to −4 were calculated, in a supercell of 96 atoms whose images lie 10.5 Å apart. There, at one mean-value k-point, away from Γ, VASP relaxed 172 defect structures with PBEsol, and then, with r²SCAN, the best at each charge that the defect held. A relaxation stops, often at its first step in the second functional, once it is predicted to gain under 4 meV more in the first or 8 meV in the second (16 after its first step), and that gain is counted. One that runs out of steps may have up to 50 meV left. The size correction (after Kumagai and Oba) uses a static permittivity of 20 to 26 by axis. Of the structures in PBEsol, 84 began from random places, at charges of +4, +3, +2, +1, 0, −1 and −2. Where PBEsol left other forms near the best there, the lowest few were relaxed in r²SCAN too. Last, nine in PBEsol began from the best structure of a nearby charge. That stage, with its finds carried to nearby charges, lowered the first supercell's own state by 0.06 eV at +4, 0.05 eV at +3, 0.06 eV at +2 and 0.45 eV at +1. Since the first supercell's size can decide between close structures, five more of them, at charges of +4, 0 and −2, were relaxed in r²SCAN in a larger one too. No clearly lower state came of that. After all that, two more structures were supplied, since other runs of ours suggested a lower state or a further stable charge. At −4 there was one that we had relaxed from the same defect's structure in a like crystal. At −3 there was one that we had relaxed from the structure that was supplied at the next charge. Each was relaxed in r²SCAN in the first supercell and, if it was sound there, in the larger one, which decides. At −3 and −4 it gave the only state that the defect holds by itself in r²SCAN. This study's search in PBEsol hadn't reached −3 and −4.", "But for what was supplied, only its likeliest places and some random ones were calculated, so a lower one may have been missed.", "A guest that takes a host atom's site, and leaves that atom between the others, can count as this defect too, but the search often misses such forms. The values aren't compared with those of the two as separate defects, which may cost less.", "At a charge of −4 it has in effect taken one O's site in the first supercell, so the atom without a site is the host's.", "Only the nearest neighbours are listed, so longer bonds may be left out.", "Every value leaves out spin–orbit coupling, which in r²SCAN narrows the host's gap by 0.03 eV (1%).", "The host was relaxed with its symmetry kept. On a coarser k-mesh that both codes took, VASP's gap with the supercell's PAW files differs from our DFT code's in HSE06 by −0.027 eV (−0.5%), and in DD-RSH-CAM by −0.045 eV (−0.7%). The conduction-band bottom is set by our DFT code's gap, so depths below it from VASP's cells would change by as much against VASP's own.", "DD-RSH-CAM's share of exact exchange comes from the electronic permittivity in r²SCAN, and wasn't made self-consistent. Fitted to the screening in the random-phase approximation on r²SCAN's bands, its inverse range is 1.51 Å⁻¹.", "The search can still miss a lower structure. In 91 settled defects of a random sample, twelve further random starting structures at each charge that they held lowered the least energy at some Fermi level by over 0.1 eV in 11, in r²SCAN's first supercell. The median of those falls was 0.4 eV (17% of the gap), and the largest 1.9 eV. Counting unstable charges too, 27 of 424 states fell by over 0.1 eV. This record's values include no such further random structures.", "At a charge of +4, +3, +2 and +1, the stage with random starts replaced the search's earlier state, for a gain of under 0.5 eV. That earlier state may not have gone on to any larger supercell or hybrid, where it could be the lower. ", "To scale any error here, 0.1 eV is 1.8% of this crystal's gap in HSE06. The tests and other runs of ours that the methods' notes cite mostly used earlier builds of the programs."], "on r²SCAN": ["Aligned by the mean electrostatic potential, HSE06's valence-band top lies 0.73 eV below r²SCAN's, and its conduction-band bottom 0.41 eV above r²SCAN's, whose gap is 4.57 eV with the supercell's settings. Unless it is said below, a deep level stays put while those edges move, so its depth changes by that edge's shift.", "With r²SCAN, VASP also relaxed the states that are stable or nearly so in a larger supercell, of 192 atoms whose images lie 14.3 Å apart, and corrected them likewise. That changed their energies by +0.19 eV at +4, +0.11 eV at +3, +0.03 eV at +2, −0.04 eV at +1, −0.01 eV at 0, −0.02 eV at −1, −0.08 eV at −2, −0.14 eV at −3 and −0.18 eV at −4. The results include those changes, while the structures and the relaxation that follows a capture are the first cell's. Any other charge takes the change of the nearest one that was repeated. Counting from the valence-band top, the first cell alone gave (+4/+2) at 2.60 eV; (+2/0) at 3.23 eV; (0/−1) at 3.41 eV; (−1/−2) at 3.89 eV; (−2/−4) at 4.02 eV.", "The level (+4/+2) takes more than one electron at once (negative U), and there the charge +3 lies 0.27 eV higher. The level (−2/−4) takes more than one electron at once (negative U), and there the charge −3 lies 0.73 eV higher.", "At a charge of +2, it has 2 O at 1.29 to 1.36 Å. At a charge of +1, with one unpaired electron and 64% of the atoms' spin on one C and one Hf, it has 2 O at 1.35 to 1.44 Å, and one O atom has moved 0.9 Å off its site. At a charge of +4, it has 3 O at 1.29 Å. At a charge of 0, it has 1 O at 1.30 Å. At a charge of −1, with one unpaired electron and 53% of the atoms' spin on one C, it has 1 O at 1.38 Å.", "At a charge of +4 the defect can capture an electron from the conduction-band bottom, which frees 2.92 eV. The atoms then move, by 3.0 amu^½ Å in mass-weighted distance, and give 1.57 eV to phonons, so the emission peaks at 1.34 eV. Of that relaxation, 0.33 eV is the correction for the cell's size, mostly for the ions' polarisation beyond it. The motion and its forces are only those within the cell. The two states' parabolas cross 0.29 eV up, which is the classical barrier to capture without light. Any error in HSE06's gap passes into these energies. This capture is at the level (+4/+3), 2.79 eV above the valence-band top and 2.92 eV below the conduction-band bottom. That isn't among the levels above, since the state at a charge of +3 misses being stable by 0.27 eV where it comes nearest. In that state, with one unpaired electron and 55% of the atoms' spin on one C, it has 3 O at 1.37 Å. With the atoms held, the captured electron's level lies near its band as the supercell's own run has that, which needn't be at the edge from which these energies count. So it may be mixed with that band's states, which would weaken the forces, and the phonons' energy, the Huang–Rhys factor and any emission's width aren't settled. The electron is taken from its band's edge, though by this method it first traps itself in this crystal, by 0.38 eV, which would lower the zero-phonon line by as much. In our tests of an earlier version of this method in GaN, emission peaks were 0.15 to 0.9 eV too low, or 4 to 26% of its gap.", "The study stops at a charge of −4, though the defect may have room for more electrons. So a level may be missing, and the formation energy too high where the Fermi level is high.", "With the Fermi level less than 1.37 eV above the valence-band top, or less than 0.42 eV below the conduction-band bottom, its energy is below zero, so it would form until it had pushed the Fermi level back.", "The size correction reaches 1.6 eV in the first supercell, so the energy at a charge of +4 is less sure. The charges +1 and 0 are stable by 0.07 eV at most, which is within this method's error, so they may not all be stable. Its structure at a charge of −2 and −4 isn't described here, and may differ by bonds that are broken or made. HSE06 often makes so wide a gap too narrow, by a few tenths of an eV or, in the widest, by over 2 eV, so levels may lie further from one edge or both than is given, and one just inside the true gap may be missed. The edges' error also passes into the formation energies of charged states, and of those with a shallow or localised carrier.", "The chemical potentials rest on energies at 0 K in r²SCAN, by our DFT code, of the elements, the host and any competing phases, each relaxed within its symmetry and searched for lower magnetic states in small cells. Those phases were picked from lists of known and predicted crystals by earlier calculations and learned potentials' estimates, so one may have been missed. Unmeasured cells that seem to be only the host with a little of the guest weren't counted."], "on HSE06": ["Our DFT code then relaxed the perfect cell and nine of the defect's structures in HSE06, on the same lattice. The perfect cell's atoms moved by up to 0.02 Å, which gained 0.13 eV, and the defect's structures were given the same moves beforehand. The valence-band top and the gap of 5.74 eV are HSE06's by our DFT code for the crystal's own cell, whose atoms were relaxed likewise, but on a k-mesh and with its symmetry kept. That widened the gap by 0.03 eV.", "At each structure's end our DFT code searched for a lower electronic state, with the net spin free. The atoms were held in that search, so it can miss a state that is lower only once they have moved. For the states that count it found none more than 0.03 eV lower.", "Last, this hybrid relaxed the defect straight from each supplied structure. At −3 and −4 that gave the state that counts, whose gain on relaxing is from there.", "With r²SCAN, VASP also relaxed the states that are stable or nearly so in a larger supercell, of 192 atoms whose images lie 14.3 Å apart, and corrected them likewise. That changed their energies by +0.19 eV at +4, +0.11 eV at +3, +0.03 eV at +2, −0.04 eV at +1, −0.01 eV at 0, −0.02 eV at −1, −0.08 eV at −2, −0.14 eV at −3 and −0.18 eV at −4. HSE06 wasn't run in that cell, and its energies at those charges are given the same changes. Any other charge takes the change of the nearest one that was repeated.", "As the Fermi level rises through the gap, the defect's charge goes from +4 to +2, then +1, then 0, then −1, then −2, then −4. (+4/+2) lies 2.75 eV above the valence-band top and 2.99 eV below the conduction-band bottom. It takes more than one electron at once (negative U), and there the charge +3 lies 0.30 eV higher. (+2/+1) lies 3.36 eV above the valence-band top and 2.38 eV below the conduction-band bottom. (+1/0) lies 3.43 eV above the valence-band top and 2.31 eV below the conduction-band bottom. (0/−1) lies 3.55 eV above the valence-band top and 2.19 eV below the conduction-band bottom. (−1/−2) lies 3.83 eV above the valence-band top and 1.90 eV below the conduction-band bottom. (−2/−4) lies 4.05 eV above the valence-band top and 1.68 eV below the conduction-band bottom. It takes more than one electron at once (negative U), and there the charge −3 lies 0.89 eV higher.", "Counting from the valence-band top, the study from r²SCAN's energies, in HSE06's gap of 5.71 eV on r²SCAN's structure, has (+4/+2) at 2.52 eV; (+2/+1) at 3.17 eV; (+1/0) at 3.26 eV; (0/−1) at 3.39 eV; (−1/−2) at 3.84 eV; (−2/−4) at 3.96 eV.", "At a charge of +2, it has 2 O at 1.28 to 1.33 Å. At a charge of +1, with one unpaired electron and 42% of the atoms' spin on one C, it has 2 O at 1.35 to 1.43 Å, and one O atom has moved 0.9 Å off its site. At a charge of +4, it has 3 O at 1.28 Å. At a charge of 0, it has 1 O at 1.30 Å. At a charge of −1, with one unpaired electron and 51% of the atoms' spin on one C, it has 1 O at 1.39 Å.", "The defect's own relaxation in HSE06 gained 0.05 eV at +4, 0.04 eV at +3, 0.06 eV at +2, 0.03 eV at +1, 0.03 eV at 0, 0.01 eV at −1, 0.02 eV at −2, 0.03 eV at −3 and 0.02 eV at −4.", "The following capture's numbers are only for information, and aren't settled, since one of its two states isn't counted as stable. At a charge of +3 the defect can capture a hole from the valence-band top, which frees 3.05 eV. The atoms then move, by 3.0 amu^½ Å in mass-weighted distance, and give 2.19 eV to phonons, so the emission peaks at 0.86 eV. Of that relaxation, 0.30 eV is the correction for the cell's size, mostly for the ions' polarisation beyond it. The motion and its forces are only those within the cell. By the forces that set off that motion, the phonons' mean energy is 91 meV, and so the Huang–Rhys factor is 24. That makes the band 1.05 eV wide at half its height in the cold, and 1.08 eV at 300 K. The two states' parabolas cross 0.08 eV up, which is the classical barrier to capture without light. Any error in HSE06's gap passes into these energies. This capture is at the level (+4/+3), 3.05 eV above the valence-band top and 2.68 eV below the conduction-band bottom. That isn't among the levels above, since the state at a charge of +3 misses being stable by 0.30 eV where it comes nearest. In that state, with one unpaired electron and 45% of the atoms' spin on one C, it has 3 O at 1.36 Å.", "The study stops at a charge of −4, though the defect may have room for more electrons. So a level may be missing where the Fermi level is high.", "The charges +1 and 0 are stable by 0.06 eV at most, which is within this method's error, so they may not all be stable. HSE06 often makes so wide a gap too narrow, by a few tenths of an eV or, in the widest, by over 2 eV, so levels may lie further from one edge or both than is given, and one just inside the true gap may be missed."], "on DD-RSH-CAM": ["Our DFT code then relaxed the perfect cell and nine of the defect's structures in DD-RSH-CAM, on the same lattice. The perfect cell's atoms moved by up to 0.06 Å, which gained 0.25 eV, and the defect's structures were given the same moves beforehand. The valence-band top and the gap of 6.72 eV are DD-RSH-CAM's by our DFT code for the crystal's own cell, whose atoms were relaxed likewise, but on a k-mesh and with its symmetry kept. That widened the gap by 0.06 eV. DD-RSH-CAM's share of exact exchange falls from 100% at short range to 20% at long range, which is the inverse of the crystal's electronic permittivity, and is half way between at 0.3 Å. Where a band edge is made of d levels whose shell isn't full, DD-RSH-CAM's gap can be far too wide: by 1 to 3 eV in the monoxides from MnO to NiO (Liu et al., 2020, J. Phys.: Condens. Matter 32, 015502). In our tests it is 0.7 eV too wide in TiO₂, whose shell is empty, and in LiCoO₂, whose cobalt has no moment, it is 6.5 eV where HSE06 gives 4.2.", "At each structure's end our DFT code searched for a lower electronic state, with the net spin free. The atoms were held in that search, so it can miss a state that is lower only once they have moved. For the states that count it found none more than 0.03 eV lower.", "Last, this hybrid relaxed the defect straight from each supplied structure. At −3 and −4 that gave the state that counts, whose gain on relaxing is from there.", "With r²SCAN, VASP also relaxed the states that are stable or nearly so in a larger supercell, of 192 atoms whose images lie 14.3 Å apart, and corrected them likewise. That changed their energies by +0.19 eV at +4, +0.11 eV at +3, +0.03 eV at +2, −0.04 eV at +1, −0.01 eV at 0, −0.02 eV at −1, −0.08 eV at −2, −0.14 eV at −3 and −0.18 eV at −4. DD-RSH-CAM wasn't run in that cell, and its energies at those charges are given the same changes. Any other charge takes the change of the nearest one that was repeated.", "As the Fermi level rises through the gap, the defect's charge goes from +4 to +2, then +1, then 0, then −1, then −2, then −4. (+4/+2) lies 3.53 eV above the valence-band top and 3.19 eV below the conduction-band bottom. It takes more than one electron at once (negative U), and there the charge +3 lies 0.29 eV higher. (+2/+1) lies 4.08 eV above the valence-band top and 2.64 eV below the conduction-band bottom. (+1/0) lies 4.14 eV above the valence-band top and 2.58 eV below the conduction-band bottom. (0/−1) lies 4.24 eV above the valence-band top and 2.48 eV below the conduction-band bottom. (−1/−2) lies 4.46 eV above the valence-band top and 2.26 eV below the conduction-band bottom. (−2/−4) lies 4.70 eV above the valence-band top and 2.02 eV below the conduction-band bottom. It takes more than one electron at once (negative U), and there the charge −3 lies 0.87 eV higher.", "Counting from the valence-band top, the study from r²SCAN's energies, in HSE06's gap of 5.7 eV, has (+4/+2) at 2.52 eV; (+2/+1) at 3.17 eV; (+1/0) at 3.26 eV; (0/−1) at 3.39 eV; (−1/−2) at 3.84 eV; (−2/−4) at 3.96 eV. That puts (+4/+2) 3.19 eV, (+2/+1) 2.53 eV, (+1/0) 2.45 eV, (0/−1) 2.31 eV, (−1/−2) 1.87 eV and (−2/−4) 1.74 eV below HSE06's conduction-band bottom.", "At a charge of +2, it has 2 O at 1.28 to 1.31 Å. At a charge of +1, with one unpaired electron and 42% of the atoms' spin on one C, it has 2 O at 1.34 to 1.41 Å, and one O atom has moved 0.9 Å off its site. At a charge of +4, it has 3 O at 1.26 Å. At a charge of 0, it has 1 O at 1.28 Å. At a charge of −1, with one unpaired electron and 52% of the atoms' spin on one C, it has 1 O at 1.38 Å.", "The defect's own relaxation in DD-RSH-CAM gained 0.18 eV at +4, 0.11 eV at +3, 0.11 eV at +2, 0.04 eV at +1, 0.14 eV at 0, 0.09 eV at −1, 0.04 eV at −2, 0.07 eV at −3 and 0.07 eV at −4.", "The following capture's numbers are only for information, and aren't settled, since one of its two states isn't counted as stable. At a charge of +3 the defect can capture an electron from the conduction-band bottom, which frees 3.48 eV. Its luminescence isn't settled, since in one parabola the forces would account for under half of the relaxation within the cell (as where a bond forms or breaks, or more rarely where one k-point sets the two states' unlike orientations apart in energy), so these numbers are only for information. The atoms then move, by 7.4 amu^½ Å in mass-weighted distance, and give 2.10 eV to phonons, so the emission peaks at 1.38 eV. Of that relaxation, 0.26 eV is the correction for the cell's size, mostly for the ions' polarisation beyond it. The motion and its forces are only those within the cell. Any error in DD-RSH-CAM's gap passes into these energies. So this capture's relaxation probably includes a step from one well to another, which one pair of parabolas doesn't describe, and no phonon energy, Huang–Rhys factor, barrier or width is given. This capture is at the level (+3/+2), 3.24 eV above the valence-band top and 3.48 eV below the conduction-band bottom. That isn't among the levels above, since the state at a charge of +3 misses being stable by 0.29 eV where it comes nearest. In that state, with one unpaired electron and 46% of the atoms' spin on one C, it has 3 O at 1.34 Å.", "The study stops at a charge of −4, though the defect may have room for more electrons. So a level may be missing where the Fermi level is high.", "The charges +1, 0 and −1 are stable by 0.11 eV at most, which is within this method's error, so they may not all be stable."]}, "run_times": ["HSE06 single point, with a search for lower states, in our DFT code, 2 runs (96 to 97 atoms): 364 to 1,530 s each on 8 vCPUs (AMD EPYC, Intel Xeon).", "HSE06 relaxation, with a search for lower states, in our DFT code, 8 runs (96 to 97 atoms): 1,054 to 4,325 s each on 8 vCPUs (AMD EPYC, Intel Xeon).", "HSE06 band edges of the host in our DFT code (12 atoms): 17 s on 16 vCPUs (AMD EPYC).", "HSE06 relaxation of the host's own cell in our DFT code (12 atoms): 60 s on 8 vCPUs (Intel Xeon).", "HSE06 band edges of the host in our DFT code (12 atoms): 54 s on 8 vCPUs (Intel Xeon).", "DD-RSH-CAM single point, with a search for lower states, in our DFT code, 2 runs (96 to 97 atoms): 540 to 2,117 s each on 8 vCPUs (AMD EPYC, Intel Xeon).", "DD-RSH-CAM relaxation, with a search for lower states, in our DFT code, 9 runs (96 to 97 atoms): 1,591 to 7,778 s each on 8 vCPUs (AMD EPYC, Intel Xeon).", "DD-RSH-CAM band edges of the host in our DFT code (12 atoms): 31 s on 16 vCPUs (AMD EPYC).", "DD-RSH-CAM relaxation of the host's own cell in our DFT code (12 atoms): 119 s on 8 vCPUs (AMD EPYC).", "DD-RSH-CAM band edges of the host in our DFT code (12 atoms): 67 s on 8 vCPUs (AMD EPYC).", "HSE06 relaxation, with a search for lower states, in our DFT code, 2 runs (97 atoms): 23 to 36 s each on one H100.", "DD-RSH-CAM relaxation, with a search for lower states, in our DFT code, 2 runs (97 atoms): 39 to 58 s each on one H100.", "HSE06 single point of a reference in our DFT code (4 atoms): 24 s on 8 vCPUs (AMD EPYC).", "r²SCAN single point, with a search for lower states, in our DFT code, 8 runs (96 to 97 atoms): 109 to 339 s each on 8 vCPUs (AMD EPYC, AMD EPYC 9755, Intel Xeon).", "r²SCAN single point of a reference in our DFT code (4 atoms): 4 s on 8 vCPUs (AMD EPYC).", "G₀W₀ of the host in our DFT code (12 atoms): 27 s on 16 vCPUs (AMD EPYC).", "G₀W₀ of a doped supercell in our DFT code, 4 runs (97 atoms): 97 to 107 s each on 16 vCPUs (AMD EPYC)."]}